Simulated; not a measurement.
{"formula": "Co2N", "space_group": "Pnnm", "property": "magnetocrystalline anisotropy and orbital moments", "method": {"name": "r²SCAN with spin–orbit coupling, in the projected form, by second variation, summed by tetrahedra, without the spins' canting", "program": "dft", "known_error": "On 20 ferromagnetic metals in our tests, given their measured structures and orders, it had the measured easy direction for 16 and the anisotropy constant within a factor of two for 10, but another order can reverse its sign. r²SCAN has no unique form for spins that can tilt. On 60 random magnets with small cells, in the DFT code but with smearing, older PAW data and coarser k-meshes, the spin–orbit part in its multicollinear form, which we trust less, differed from the projected form's by a median of 21%, and had the other sign for 6."}, "notes": ["The anisotropy is for 0 K, and includes the dipolar energy. We haven't tested the orbital moments against measurements.", "The remaining notes are on the crystal's structure and ground state.", "r²SCAN can give a metal moments that are too large, or that the real one lacks, and can choose the wrong order.", "r²SCAN puts the magnetic metals Cr, Fe and Co too low in energy beside many of their compounds, so this crystal's energy above the hull may be too high."], "caution": "The crystal's structure or ground state is in some doubt; see the notes after the results.", "structure": {"cell": {"a": 4.297, "b": 4.576, "c": 2.796}, "sites": [["Co", "4g", 0.2603, 0.3274, 0], ["N", "2a", 0, 0, 0]], "relaxed_in": "r²SCAN", "starting_structure": "a measured one from the Crystallography Open Database"}, "values": {"anisotropy_constant_MJ_per_m3": 0.71, "anisotropy_energy_meV_per_magnetic_atom": 0.061, "easy_axis": "a", "hard_axis": "c", "direction_is_clear_of_the_k_point_error": true, "orbital_moments_μB": {"spins along a": {"Co": 0.037}, "spins along b": {"Co": 0.042}}}, "ground_state": {"method": "r²SCAN", "program": "dft", "energy_above_hull_meV_per_atom": 197, "magnetic_order": "antiferromagnetic"}, "notes_on_the_results": {"notes": ["In the calculated order, spins are opposed in all of the Co–Co pairs at 2.60 Å and in half at 2.66 Å. The real crystal's pattern can be another.", "Spin–orbit coupling is added to the collinear state by second variation. In r²SCAN the spin moments within atomic spheres are Co ±1.12 μB.", "The easiest direction is a. Spins along b cost 0.061 meV per magnetic atom more, and along c, the hardest, 0.091. The barrier between the first two is K = 0.71 MJ/m³, to within about 0.03 from the k-points and how they are summed.", "In meV per magnetic atom, the energy along b less that along a is made of +0.067 from spin–orbit coupling in second variation with smearing, −0.006 from removing the smearing and −0.001 from the dipolar fields between the atoms (without a sample's shape). Half the change in each element's spin–orbit energy is Co +0.067, N −0.003. That splits what two elements cause together equally between them, and would add up to the first part if second order were exact.", "Orbital moments are means over a site's atoms, projected on orthogonalised (Löwdin) atomic orbitals, in second variation, and positive where parallel to the atom's spin.", "The dipolar part is summed over the spin density of the run without spin–orbit coupling. It leaves out each atom's field on itself, taking an atom to be all the points that lie nearest to it. With touching spheres as the atoms, it would be +0.000 meV per magnetic atom, in place of −0.001.", "In its projected form, r²SCAN sees the spin density only along the direction that is being tested, so a tilt of the spins away from that direction has no exchange field. Symmetry lets the spins cant when they lie along some of these directions. The projected form leaves out the energy of that canting, which can exceed the whole anisotropy, and reverse its sign.", "The finest k-mesh has 2,880 points. The directions' energies are summed on it by tetrahedra, which have no smearing but converge more slowly with the k-mesh. The density, the spin and orbital moments and the elements' shares have a Gaussian smearing of 0.1 eV. The PAW data and the cutoff, of 561 eV, are the defaults of the DFT code.", "The remaining notes are on the crystal's structure and ground state.", "In its magnetic order, a distortion shifts atoms by up to 0.01 Å, which is averaged out in the structure that is given."]}, "run_times": {"this_property": ["r²SCAN single point (12 atoms, 360 k-points, spin-polarised): 42 s on 4 vCPUs (Intel Xeon).", "NumPy and SciPy, dipolar sum over the spin density: 7 s on 4 vCPUs (Intel Xeon).", "r²SCAN single point with force-theorem magnetic anisotropy, continued from the converged state (12 atoms, 360 k-points, 2,880-point k-mesh for the non-self-consistent bands, spin-polarised): 14 min on 4 vCPUs (Intel Xeon).", "Together these used 61 vCPU-minutes."]}}